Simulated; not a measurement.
{"series": "The resistivity of foreign atoms on the Cu site 4i (number 2) of CuAl", "what_changes": "the foreign element", "about": "These values are gathered from the members' own records, and the series may have further members that aren't given here. A pair of members is compared in the methods that have both. The methods disagree on it if two put it in opposite orders, each by more than any stated margin, and it's otherwise too close to tell if one is within that margin. Signs are counted likewise. A percentage is null where the mean size is within the margin. Agreement between methods doesn't show that they're right.", "quantities": [{"quantity": "the added resistivity in the dilute limit, in µΩ·cm per at.%, as a mean over directions", "methods_and_checks": ["The cold residual resistivity of a lone relaxed defect, by plane-wave PAW DFT, with no spin–orbit coupling. This method passed its lab check on elemental metals. The main method differed from the measured residual resistivities of 67 solutes and vacancies, in 12 elemental metals, by 30% on average, where our limit for passing is 35%. The 6 vacancies were off by a factor of 1.6 on average (5 too high), and the 12 solutes in cobalt by a factor of 1.6 on average (11 too low). The worst was a magnetic solute, too low by a factor of 4.9 in r²SCAN, but within a quarter in three other functionals. The main method differed from 6 less certain values, among them Ru's only two, by a factor of 2.3 on average. We found no measurement for Rh, Ir or a compound."], "members": [{"member": "H bound to a vacancy on the Cu site 4i (number 2)", "r²SCAN": 6.68, "PBEsol": 6.24, "RPBE": 6.66, "LAK": 6.77}, {"member": "N bound to a vacancy on the Cu site 4i (number 2)", "r²SCAN": 22.8, "PBEsol": 22.1, "RPBE": 21.4, "LAK": 22.9}, {"member": "F bound to a vacancy on the Cu site 4i (number 2)", "r²SCAN": 12.7, "PBEsol": 11.7, "RPBE": 11.0, "LAK": 12.9}, {"member": "Mg", "note": "In r²SCAN it lies 0.2 eV above two separate defects, Mg on the Al site 4i (number 1) and Al on the Cu site 4i (number 2), so it's probably only metastable against parting into those.", "r²SCAN": 2.07, "PBEsol": 1.95, "RPBE": 1.84, "LAK": 1.99}, {"member": "Si", "r²SCAN": 7.38, "PBEsol": 7.24, "RPBE": 7.84, "LAK": 7.49}, {"member": "Cl bound to a vacancy on the Cu site 4i (number 2)", "note": "A host atom has moved 0.72 Å from its site, so the name says only how the defect began, and the method is less reliable for it.", "r²SCAN": 21.4, "PBEsol": 20.8, "RPBE": 20.0, "LAK": 21.3}, {"member": "Ti", "r²SCAN": 40.0, "PBEsol": 40.3, "RPBE": 38.3, "LAK": 40.0}, {"member": "Co", "note": "Its final runs have a smearing of 0.03 eV, in place of our usual 0.1, unless this note says otherwise.", "r²SCAN": 5.58, "PBEsol": 5.0, "RPBE": 4.95, "LAK": 5.77}, {"member": "Ni", "r²SCAN": 1.1, "PBEsol": 0.987, "RPBE": 0.994, "LAK": 1.14}, {"member": "Ru", "r²SCAN": 13.2, "PBEsol": 12.2, "RPBE": 11.7, "LAK": 13.1}, {"member": "W", "r²SCAN": 40.5, "PBEsol": 38.5, "RPBE": 36.6, "LAK": 41.6}], "agreement": {"margin": 0.1, "all methods": {"on_each_member's_sign": {"agree": 11, "disagree": 0}, "on_each_pair's_order": {"agree": 54, "disagree": 1}}, "PBEsol against r²SCAN": {"on_each_member's_sign": {"agree": 11, "disagree": 0}, "on_each_pair's_order": {"agree": 54, "disagree": 1}, "mean_difference": -0.581, "mean_absolute_difference_as_percent_of_the_mean_size": 4.0, "mean_absolute_difference_in_changes_between_members_as_percent_of_their_mean_size": 4.4}, "RPBE against r²SCAN": {"on_each_member's_sign": {"agree": 11, "disagree": 0}, "on_each_pair's_order": {"agree": 54, "disagree": 1}, "mean_difference": -1.1, "mean_absolute_difference_as_percent_of_the_mean_size": 7.5, "mean_absolute_difference_in_changes_between_members_as_percent_of_their_mean_size": 8.4}, "LAK against r²SCAN": {"on_each_member's_sign": {"agree": 11, "disagree": 0}, "on_each_pair's_order": {"agree": 55, "disagree": 0}, "mean_difference": 0.141, "mean_absolute_difference_as_percent_of_the_mean_size": 1.2, "mean_absolute_difference_in_changes_between_members_as_percent_of_their_mean_size": 1.9}}}]}